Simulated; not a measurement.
{"formula": "C12H17NO2S4", "space_group": "P-1", "property": "electric field gradients and quadrupole couplings", "method": {"name": "r²SCAN+rVV10", "program": "dft", "known_error": "In our tests on 74 crystals, 83 quadrupole couplings of various elements lay typically 10% from the measured ones, and within 25% four times in five, though small ones can be far off."}, "notes": ["The gradients are for atoms at rest. Vzz is the tensor's principal value of largest size. A coupling is the size of eQVzz/h, for the isotope's tabulated quadrupole moment Q (Stone, IAEA, INDC(NDS)-0833, 2021). A site's number counts its element's sites in the structure's order.", "Our tests had no ²H, and no ¹⁴N in a molecule. Where water or a CH₃, NH₃ or NH₄ group turns, a measured coupling is an average, and can be far smaller.", "The remaining notes are on the crystal's structure and ground state.", "In a crystal of molecules, the gap in r²SCAN+rVV10 was typically 35 to 45% narrower than by G₀W₀ in our tests."], "caution": "Some of these results are doubtful; see the notes after them.", "values": {"sites": {"C1": {"Vzz_1e21_V_per_m2": 0.72, "asymmetry": 0.54}, "C2": {"Vzz_1e21_V_per_m2": 1.5, "asymmetry": 0.1}, "C3": {"Vzz_1e21_V_per_m2": 3.34, "asymmetry": 0.23}, "C4": {"Vzz_1e21_V_per_m2": 1.49, "asymmetry": 0.12}, "C5": {"Vzz_1e21_V_per_m2": 2.9, "asymmetry": 0.06}, "C6": {"Vzz_1e21_V_per_m2": 2.71, "asymmetry": 0.08}, "C7": {"Vzz_1e21_V_per_m2": -2.59, "asymmetry": 0.87}, "C8": {"Vzz_1e21_V_per_m2": 2.62, "asymmetry": 0.94}, "C9": {"Vzz_1e21_V_per_m2": -2.75, "asymmetry": 0.91}, "C10": {"Vzz_1e21_V_per_m2": 3.02, "asymmetry": 0.17}, "C11": {"Vzz_1e21_V_per_m2": 2.94, "asymmetry": 0.14}, "C12": {"Vzz_1e21_V_per_m2": -2.06, "asymmetry": 0.28}, "H1": {"Vzz_1e21_V_per_m2": 2.8, "asymmetry": 0.03, "isotope": "2H", "quadrupole_coupling_size_MHz": 0.194, "highest_NQR_line_MHz": 0.147}, "H2": {"Vzz_1e21_V_per_m2": 2.76, "asymmetry": 0.02, "isotope": "2H", "quadrupole_coupling_size_MHz": 0.191, "highest_NQR_line_MHz": 0.144}, "H3": {"Vzz_1e21_V_per_m2": 2.79, "asymmetry": 0.02, "isotope": "2H", "quadrupole_coupling_size_MHz": 0.193, "highest_NQR_line_MHz": 0.146}, "H4": {"Vzz_1e21_V_per_m2": 2.75, "asymmetry": 0.01, "isotope": "2H", "quadrupole_coupling_size_MHz": 0.19, "highest_NQR_line_MHz": 0.143}, "H5": {"Vzz_1e21_V_per_m2": 2.7, "asymmetry": 0.04, "isotope": "2H", "quadrupole_coupling_size_MHz": 0.186, "highest_NQR_line_MHz": 0.142}, "H6": {"Vzz_1e21_V_per_m2": 2.73, "asymmetry": 0.02, "isotope": "2H", "quadrupole_coupling_size_MHz": 0.189, "highest_NQR_line_MHz": 0.143}, "H7": {"Vzz_1e21_V_per_m2": 2.79, "asymmetry": 0.03, "isotope": "2H", "quadrupole_coupling_size_MHz": 0.193, "highest_NQR_line_MHz": 0.146}, "H8": {"Vzz_1e21_V_per_m2": 2.78, "asymmetry": 0.04, "isotope": "2H", "quadrupole_coupling_size_MHz": 0.192, "highest_NQR_line_MHz": 0.146}, "H9": {"Vzz_1e21_V_per_m2": 2.88, "asymmetry": 0.07, "isotope": "2H", "quadrupole_coupling_size_MHz": 0.199, "highest_NQR_line_MHz": 0.153}, "H10": {"Vzz_1e21_V_per_m2": 2.81, "asymmetry": 0.07, "isotope": "2H", "quadrupole_coupling_size_MHz": 0.194, "highest_NQR_line_MHz": 0.149}, "H11": {"Vzz_1e21_V_per_m2": 2.79, "asymmetry": 0.03, "isotope": "2H", "quadrupole_coupling_size_MHz": 0.193, "highest_NQR_line_MHz": 0.146}, "H12": {"Vzz_1e21_V_per_m2": 2.51, "asymmetry": 0.02, "isotope": "2H", "quadrupole_coupling_size_MHz": 0.174, "highest_NQR_line_MHz": 0.131}, "H13": {"Vzz_1e21_V_per_m2": 2.7, "asymmetry": 0.05, "isotope": "2H", "quadrupole_coupling_size_MHz": 0.186, "highest_NQR_line_MHz": 0.142}, "H14": {"Vzz_1e21_V_per_m2": 2.6, "asymmetry": 0.03, "isotope": "2H", "quadrupole_coupling_size_MHz": 0.18, "highest_NQR_line_MHz": 0.136}, "H15": {"Vzz_1e21_V_per_m2": 2.48, "asymmetry": 0.02, "isotope": "2H", "quadrupole_coupling_size_MHz": 0.171, "highest_NQR_line_MHz": 0.129}, "H16": {"Vzz_1e21_V_per_m2": 2.87, "asymmetry": 0.05, "isotope": "2H", "quadrupole_coupling_size_MHz": 0.198, "highest_NQR_line_MHz": 0.151}, "H17": {"Vzz_1e21_V_per_m2": 2.88, "asymmetry": 0.05, "isotope": "2H", "quadrupole_coupling_size_MHz": 0.199, "highest_NQR_line_MHz": 0.152}, "O1": {"Vzz_1e21_V_per_m2": 12.0, "asymmetry": 0.15, "isotope": "17O", "quadrupole_coupling_size_MHz": 7.42, "highest_NQR_line_MHz": 2.22}, "O2": {"Vzz_1e21_V_per_m2": 11.8, "asymmetry": 0.08, "isotope": "17O", "quadrupole_coupling_size_MHz": 7.29, "highest_NQR_line_MHz": 2.19}, "N": {"Vzz_1e21_V_per_m2": 8.85, "asymmetry": 0.65, "Vzz_axis": "at 37° to its shortest bond (to S)", "isotope": "14N", "quadrupole_coupling_size_MHz": 4.37, "highest_NQR_line_MHz": 3.99}, "S1": {"Vzz_1e21_V_per_m2": -26.5, "asymmetry": 0.61, "isotope": "33S", "quadrupole_coupling_size_MHz": 44.5, "highest_NQR_line_MHz": 23.6}, "S2": {"Vzz_1e21_V_per_m2": 2.54, "asymmetry": 0.04, "isotope": "33S", "quadrupole_coupling_size_MHz": 4.27, "highest_NQR_line_MHz": 2.14}, "S3": {"Vzz_1e21_V_per_m2": -26.7, "asymmetry": 0.6, "isotope": "33S", "quadrupole_coupling_size_MHz": 44.7, "highest_NQR_line_MHz": 23.7}, "S4": {"Vzz_1e21_V_per_m2": -18.1, "asymmetry": 0.47, "isotope": "33S", "quadrupole_coupling_size_MHz": 30.4, "highest_NQR_line_MHz": 15.7}}}, "structure": {"cell": {"a": 7.292, "b": 8.92, "c": 11.083, "alpha": 99.43, "beta": 90.13, "gamma": 98.43}, "sites": [["C", "2i", -0.0123, 0.2256, 0.4138], ["C", "2i", 0.1604, 0.6403, 0.9026], ["C", "2i", 0.1601, 0.2499, 0.4926], ["C", "2i", 0.1747, 0.211, 0.8645], ["C", "2i", 0.2403, 0.3987, 0.5444], ["C", "2i", 0.2461, 0.1268, 0.5146], ["C", "2i", 0.2872, 0.2387, 0.9832], ["C", "2i", 0.3348, 0.166, 0.2132], ["C", "2i", 0.368, 0.6854, 0.8969], ["C", "2i", 0.4009, 0.424, 0.6163], ["C", "2i", 0.4058, 0.1504, 0.5883], ["C", "2i", 0.4828, 0.2993, 0.6389], ["H", "2i", 0.035, 0.8888, 0.6418], ["H", "2i", -0.005, 0.3113, 0.3534], ["H", "2i", 0.0291, 0.2166, 0.8836], ["H", "2i", 0.1343, 0.7628, 0.53], ["H", "2i", 0.0895, 0.7413, 0.9176], ["H", "2i", 0.1079, 0.5691, 0.8164], ["H", "2i", 0.1284, 0.5738, 0.9761], ["H", "2i", 0.1847, 0.098, 0.8119], ["H", "2i", 0.1785, 0.4959, 0.5252], ["H", "2i", 0.1889, 0.0109, 0.472], ["H", "2i", 0.2226, 0.2982, 0.8087], ["H", "2i", 0.2822, 0.3527, 0.0369], ["H", "2i", 0.2916, 0.0842, 0.2744], ["H", "2i", 0.2966, 0.278, 0.2505], ["H", "2i", 0.4382, 0.585, 0.8699], ["H", "2i", 0.4633, 0.5404, 0.653], ["H", "2i", 0.4707, 0.0541, 0.6062], ["O", "2i", 0.2097, 0.5279, 0.2801], ["O", "2i", 0.2413, 0.8078, 0.2734], ["N", "2i", 0.4073, 0.6246, 0.1241], ["S", "2i", 0.209, 0.0895, 0.0713], ["S", "2i", 0.3238, 0.6676, 0.2586], ["S", "2i", 0.4164, 0.8218, 0.794], ["S", "2i", 0.4664, 0.7691, 0.052]], "relaxed_in": "r²SCAN+rVV10", "starting_structure": "a measured one from the Crystallography Open Database"}, "ground_state": {"method": "r²SCAN+rVV10", "program": "dft", "energy_above_hull_meV_per_atom": 190, "magnetic_order": "none"}, "notes_on_the_results": {"notes": ["By Löwdin's projections, N's p orbital along the axis of Vzz holds 1.11 electrons, and the two across it 1.58 each on average. These counts move charge from anions to cations, so they compare only between sites with like neighbours, and to about 0.03 electron. In our tests such counts followed large changes of a gradient, but not always those of about 10%.", "Where the asymmetry is near 1, Vzz's sign and axis say little."]}, "run_times": {"this_property": ["r²SCAN+rVV10 single point with electric field gradients (72 atoms, 60 k-points): 30 s on 16 vCPUs (AMD EPYC).", "r²SCAN+rVV10 single point (72 atoms, 60 k-points): 48 s on 16 vCPUs (AMD EPYC).", "Together these used 21 vCPU-minutes."]}}